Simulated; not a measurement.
{"formula": "SrSbSe3", "space_group": "P2_12_12_1", "property": "electric field gradients and quadrupole couplings", "method": {"name": "r²SCAN+rVV10", "program": "dft", "known_error": "In our tests on 74 crystals, 83 quadrupole couplings of various elements lay typically 10% from the measured ones, and within 25% four times in five, though small ones can be far off."}, "notes": ["The gradients are for atoms at rest. Vzz is the tensor's principal value of largest size. A coupling is the size of eQVzz/h, for the isotope's tabulated quadrupole moment Q (Stone, IAEA, INDC(NDS)-0833, 2021). A site's number counts its element's sites in the structure's order.", "Spin–orbit coupling is left out, which can move the gradients at and beside Sb. In our tests it moved some heavy elements' by next to nothing, and Bi's in Bi₂Se₃ by over half.", "The remaining notes are on the crystal's structure and ground state.", "Without spin–orbit coupling, a narrow gap in r²SCAN+rVV10 of a compound of Sb, Te, Hg or Tl can be too wide as well as too narrow."], "caution": "Some of these results are doubtful; see the notes after them.", "structure": {"cell": {"a": 4.241, "b": 15.52, "c": 33.382}, "sites": [["Sr", "4a", 0.2013, 0.0393, 0.0785], ["Sr", "4a", 0.2349, 0.1128, 0.9537], ["Sr", "4a", 0.2386, 0.9759, 0.2087], ["Sr", "4a", 0.2534, 0.8229, 0.3262], ["Sb", "4a", 0.2328, 0.3095, 0.388], ["Sb", "4a", 0.2308, 0.3725, 0.5115], ["Sb", "4a", 0.2413, 0.218, 0.274], ["Sb", "4a", 0.247, 0.4381, 0.6354], ["Se", "4a", 0.1138, 0.3005, 0.9066], ["Se", "4a", 0.1741, 0.6483, 0.2745], ["Se", "4a", 0.192, 0.7696, 0.1693], ["Se", "4a", 0.1915, 0.8383, 0.0537], ["Se", "4a", 0.2377, 0.7695, 0.5367], ["Se", "4a", 0.2207, 0.4691, 0.9897], ["Se", "4a", 0.213, 0.8982, 0.9341], ["Se", "4a", 0.2205, 0.5332, 0.8619], ["Se", "4a", 0.235, 0.4029, 0.1144], ["Se", "4a", 0.2305, 0.9648, 0.814], ["Se", "4a", 0.2478, 0.8263, 0.6502], ["Se", "4a", 0.2524, 0.3731, 0.2397]], "relaxed_in": "r²SCAN+rVV10", "starting_structure": "a calculated one from the Materials Project"}, "values": {"sites": {"Sr1": {"Vzz_1e21_V_per_m2": 2.94, "asymmetry": 0.39, "isotope": "87Sr", "quadrupole_coupling_size_MHz": 21.7, "highest_NQR_line_MHz": 3.57}, "Sr2": {"Vzz_1e21_V_per_m2": 2.67, "asymmetry": 0.51, "isotope": "87Sr", "quadrupole_coupling_size_MHz": 19.7, "highest_NQR_line_MHz": 3.21}, "Sr3": {"Vzz_1e21_V_per_m2": 3.68, "asymmetry": 0.19, "isotope": "87Sr", "quadrupole_coupling_size_MHz": 27.2, "highest_NQR_line_MHz": 4.51}, "Sr4": {"Vzz_1e21_V_per_m2": 1.1, "asymmetry": 1.0, "isotope": "87Sr", "quadrupole_coupling_size_MHz": 8.11, "highest_NQR_line_MHz": 1.24}, "Sb1": {"Vzz_1e21_V_per_m2": -14.1, "asymmetry": 0.18, "Vzz_axis": "at 34° to its shortest bond (to Se)", "isotope": "121Sb", "quadrupole_coupling_size_MHz": 185, "highest_NQR_line_MHz": 55.0}, "Sb2": {"Vzz_1e21_V_per_m2": -17.8, "asymmetry": 0.52, "Vzz_axis": "at 30° to its shortest bond (to Se)", "isotope": "121Sb", "quadrupole_coupling_size_MHz": 234, "highest_NQR_line_MHz": 67.0}, "Sb3": {"Vzz_1e21_V_per_m2": -12.9, "asymmetry": 0.91, "Vzz_axis": "at 33° to its shortest bond (to Se)", "isotope": "121Sb", "quadrupole_coupling_size_MHz": 169, "highest_NQR_line_MHz": 45.4}, "Sb4": {"Vzz_1e21_V_per_m2": -19.8, "asymmetry": 0.47, "Vzz_axis": "at 27° to its shortest bond (to Se)", "isotope": "121Sb", "quadrupole_coupling_size_MHz": 260, "highest_NQR_line_MHz": 75.1}, "Se1": {"Vzz_1e21_V_per_m2": -50.5, "asymmetry": 0.38}, "Se2": {"Vzz_1e21_V_per_m2": 23.6, "asymmetry": 0.89}, "Se3": {"Vzz_1e21_V_per_m2": -28.7, "asymmetry": 0.27}, "Se4": {"Vzz_1e21_V_per_m2": -29.4, "asymmetry": 0.44}, "Se5": {"Vzz_1e21_V_per_m2": 53.1, "asymmetry": 0.19}, "Se6": {"Vzz_1e21_V_per_m2": 30.6, "asymmetry": 0.11}, "Se7": {"Vzz_1e21_V_per_m2": -30.1, "asymmetry": 0.6}, "Se8": {"Vzz_1e21_V_per_m2": 29.7, "asymmetry": 0.1}, "Se9": {"Vzz_1e21_V_per_m2": 29.1, "asymmetry": 0.04}, "Se10": {"Vzz_1e21_V_per_m2": -25.6, "asymmetry": 0.85}, "Se11": {"Vzz_1e21_V_per_m2": 59.1, "asymmetry": 0.08}, "Se12": {"Vzz_1e21_V_per_m2": 24.0, "asymmetry": 0.12}}}, "ground_state": {"method": "r²SCAN+rVV10", "program": "dft", "energy_above_hull_meV_per_atom": 0, "magnetic_order": "none"}, "notes_on_the_results": {"notes": ["By Löwdin's projections, Sb1's p orbital along the axis of Vzz holds 0.92 electrons, and the two across it 0.80 each on average; Sb2's p orbital along the axis of Vzz holds 0.93 electrons, and the two across it 0.79 each on average; Sb4's p orbital along the axis of Vzz holds 0.93 electrons, and the two across it 0.79 each on average. These counts move charge from anions to cations, so they compare only between sites with like neighbours, and to about 0.03 electron. In our tests an imbalance of under 0.2 electron followed the gradient poorly.", "Where the asymmetry is near 1, Vzz's sign and axis say little."]}, "run_times": {"this_property": ["r²SCAN+rVV10 single point with electric field gradients (80 atoms, 20 k-points): 8.0 min on 16 vCPUs (Intel Xeon).", "r²SCAN+rVV10 single point (80 atoms, 20 k-points): 10 min on 16 vCPUs (Intel Xeon).", "Together these used 4.9 vCPU-hours."]}}